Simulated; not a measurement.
{"fragment": "CH3I", "formula": "CH3I", "face": "Co(0001)", "about": "Part of a network of reactions for the thermal atomic layer deposition of Co on itself. The slab was cut from the crystal at rev-vdW-DF2's lattice (a = 2.478, c = 4.003 Å), and is 6.0 Å thick, with its lowest 50% of atoms held. It's a magnet in rev-vdW-DF2, with up to 1.7 μB on an atom, and the learned potentials that proposed its structures take no spin. In rev-vdW-DF2's tests of this slab with Cl, CO and an adatom, a finer k-mesh than the energies' moved an energy of adsorption by up to 0.02 eV (1.2%), a wider cell (where the site was the same) by 0.01 eV (0.7%), and more held layers by 0.02 eV (0.9%), where the percentages are of those energies' mean size. r²SCAN+rVV10 makes the clean slab a stronger magnet than rev-vdW-DF2 does (1.80 μB an atom against 1.67), and can stand apart on it: counted from CH₄ and H₂, it puts a C atom 0.67 eV higher, against at most 0.13 on the pure metals without spin.", "method": "Plane-wave PAW DFT. rev-vdW-DF2 made the structures and vibrations, from starts that learned potentials proposed, and r²SCAN+rVV10, optB88-vdW and RPBE are single points on those structures. optB88-vdW is close kin to rev-vdW-DF2, so their agreement shows little, and RPBE has no dispersion, so it binds large fragments too weakly. A star marks what is adsorbed. Each fragment is alone in its cell on a clean face, where a film that grows is crowded and rough. Energies are electronic, with no zero-point energy unless they say so. The slab is Co64, with its lowest 32 atoms held, in a cell of 0.85 nm² by 22.5 Å, with a dipole correction. Its k-mesh is 2×2 shifted for structures and 3×3 shifted for energies, which are extrapolated from a Gaussian smearing of 0.2 eV. Each energy had a search for lower electronic states. rev-vdW-DF2's also tested for a magnet, and the other methods have spin only where it found one. Free molecules and solids were relaxed in rev-vdW-DF2 too, in cells and meshes of their own, and each method has one cutoff for them and the slab. Atoms count as bonded within 1.22 times the sum of their covalent radii plus 0.1 Å, and hollows of different stacking aren't told apart. Wavenumbers are with the slab held still, so by the reduced mass the stretch of a bond to one of its atoms is too low, by up to about half where that atom is much the lighter.", "search": "The learned potential PET-MAD relaxed 40 starts, which were made by docking it at random sites. It then tried 16 changes to the lowest. Another learned potential relaxed 96 more starts. DFT relaxed 4 of the proposed structures.", "known_errors": ["Against 9 binding energies of H, O and small molecules on Ru, Rh and Ir, derived from measurements, the mean absolute error was 0.33 eV (29% of the mean size) in rev-vdW-DF2, 0.49 (43%) in r²SCAN+rVV10, 0.33 (29%) in optB88-vdW and 0.29 (25%) in RPBE. In rev-vdW-DF2, all of them were too strong. RPBE's error is mostly that of NH₃ and two alkanes, which it binds too weakly or not at all. In rev-vdW-DF2, 7 differences between them of over 0.2 eV (0.61 on average) were 25% off, and 100% had the right sign. So rev-vdW-DF2 missed our pass mark (0.2 eV and 25%, with differences under 50% off and 85% right in sign). Trends between faces are barely tested. No measured case had a halogen, a precursor or a large ligand, or was on Mo or a compound.", "A random 75 early fragments were searched again, about three times as hard and from another seed. In rev-vdW-DF2 that found a state over 0.1 eV lower (3% of a mean formation energy) in 6 of them, by at most 0.8 eV. The larger ones among them had had about 50 to 65 starts on PET-MAD, where later ones have 112."], "adsorption_energy_eV": {"reaction": "CH3I(g) → CH3I*", "rev-vdW-DF2": -0.95, "r²SCAN+rVV10": -1.07, "optB88-vdW": -0.93, "RPBE": -0.16, "range": "0.91 eV, 117% of their mean size (0.14 eV without RPBE)", "signs": "agree"}, "formation_energy_eV": {"reaction": "CH4(g) + HI(g) → CH3I* + H2(g)", "rev-vdW-DF2": -0.29, "r²SCAN+rVV10": -0.34, "optB88-vdW": -0.3, "RPBE": 0.58, "range": "0.92 eV, 244% of their mean size (0.05 eV without RPBE)", "signs": "differ, but only by RPBE's"}, "desorption": {"about": "Whole, by detailed balance with an ideal gas, assuming that every collision sticks with no barrier, on 15 sites a nm². It may react sooner. The adsorbate's atoms vibrate harmonically on a rigid slab, with imaginary modes and those under 50 cm⁻¹ raised to that, which understates the entropy of what is loosely bound.", "°C": [200, 300, 400], "rev-vdW-DF2_zero_point_change_on_adsorbing_eV": -0.0, "free_energy_of_adsorption_at_10_Pa_eV": {"rev-vdW-DF2": [0.15, 0.37, 0.58], "r²SCAN+rVV10": [0.02, 0.24, 0.45], "optB88-vdW": [0.16, 0.38, 0.59], "RPBE": [0.94, 1.16, 1.37]}, "log10_rate_constant_per_s": {"rev-vdW-DF2": [5.4, 7.0, 8.1], "r²SCAN+rVV10": [4.1, 5.9, 7.1], "optB88-vdW": [5.6, 7.1, 8.2], "RPBE": [13.8, 13.9, 14.0], "range": [9.7, 8.0, 6.9], "range_without_RPBE": [1.5, 1.2, 1.1]}}, "in_rev-vdW-DF2": {"bonded": "I to 2 Co", "bonds_to_the_slab_Å": {"I5–Co(s)": [2.62, 2.63]}, "own_bonds_Å": {"C1–H2": 1.09, "C1–H3": 1.09, "C1–H4": 1.09, "C1–I5": 2.23}, "bader_charge_e": 0.08, "bader_charges_e": {"C1": -0.18, "H2": 0.06, "H3": 0.06, "H4": 0.04, "I5": 0.1}, "work_function_eV": {"clean": 5.21, "with_it": 4.14}, "d_band_centre_of_the_bonded_atoms_when_clean_eV": -1.39, "moment_of_the_cell_μB": {"clean": 106.89, "with_it": 106.46}, "largest_move_of_a_slab_atom_Å": 0.06, "wavenumbers_cm-1": "24 41 48 74 92 115 397 795 805 1162 1385 1392 2970 3098 3104", "structure_Å": "C1 0.00 0.00 3.41; H2 -0.84 0.57 3.01; H3 0.96 0.45 3.16; H4 -0.10 -0.23 4.48; I5 -0.04 -1.96 2.36; Co(s) 1.20 -1.81 0.06; Co(s) -1.31 -1.81 0.06"}, "run_times": ["a search for a fragment's poses with the learned potential PET-MAD (69 atoms): 155 s on 16 vCPUs (AMD EPYC).", "relaxations with a learned potential, and not DFT (69 atoms): 11 s on one shared H100.", "rev-vdW-DF2 relaxation of a slab, 5 runs (64 to 69 atoms): 82 to 854 s each on 16 vCPUs (AMD EPYC, Intel Xeon).", "rev-vdW-DF2 single point on a slab, with a search for lower electronic states, 3 runs (64 to 69 atoms): 138 to 419 s each on 16 vCPUs (Intel Xeon).", "r²SCAN+rVV10 single point on a slab, with a search for lower electronic states, 2 runs (64 to 69 atoms): 219 to 241 s each on 16 vCPUs (AMD EPYC).", "optB88-vdW single point on a slab, with a search for lower electronic states, 2 runs (64 to 69 atoms): 277 to 489 s each on 16 vCPUs (Intel Xeon).", "RPBE single point on a slab, with a search for lower electronic states, 2 runs (64 to 69 atoms): 124 to 184 s each on 16 vCPUs (AMD EPYC).", "rev-vdW-DF2 force constants of an adsorbate by finite differences in the DFT code (69 atoms): 713 s on 16 vCPUs (AMD EPYC)."]}